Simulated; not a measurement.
{"formula": "Ca3AsBr3", "space_group": "Pm-3m", "property": "lattice thermal conductivity", "of": {"temperature_K": 300}, "method": {"name": "the phonons' Boltzmann equation with three-phonon, four-phonon and isotope scattering, and wave-like tunnelling between branches, on forces from r²SCAN+rVV10", "program": "The DFT code, phono3py 4.13 and FourPhonon 1.3, with our own scripts for the force constants", "known_error": "In our test of r²SCAN near 300 K on 44 crystals that are bonded in three dimensions, it lay typically 13% above single crystals' measured values and 50% above polycrystals', and one in ten was off by a factor of 2."}, "notes": ["The crystal is taken as perfectly ordered, and any mixing of its elements on one kind of site, as in a solid solution, would usually lower the conductivity, and greatly if their masses differ widely.", "The conductivity is a mean over directions, for the perfect lattice as it is at 0 K, whether or not that survives to this temperature.", "The force constants were fitted to the forces in 70 randomly displaced supercells, with Born charges found by perturbation theory with r²SCAN.", "The strongest bonds set the cubic forces' share, which says little of a loosely held atom.", "The carriers' medians are weighted by the heat that each mode carries, and that of the free path needn't be the product of the other two. These medians follow whichever modes still carry the heat, so more scattering can raise them.", "Branches are counted from the lowest at each wavevector.", "The phonons' mesh has 1,331 wavevectors, and a listed mode's share of the heat is that of all its equivalent wavevectors together. The modes nearest Γ also stand for the longer waves that the mesh misses, so their shares, and those of the lowest frequencies, depend on the mesh. The four-phonon rates are sampled at random, so the lifetime and share of a mode that is scattered mostly that way can be far off.", "Tunnelling between branches is in the conductivity, and is left out of the shares of the heat and of the medians.", "Wavevectors q are in the reciprocal axes of the conventional cell.", "The remaining notes are on the crystal's structure and ground state.", "The gap in r²SCAN+rVV10 is typically 20 to 30% too narrow, by our tests."], "values": {"conductivity_W_per_m_K": 2.4, "isotopically_pure_conductivity_W_per_m_K": 2.4, "conductivity_in_100_nm_grains_W_per_m_K": 2.1, "frequency_below_which_heat_is_carried_in_100_nm_grains_cm-1": {"50%": 102, "90%": 174}, "percent_of_heat_by_the_lowest_three_branches_in_100_nm_grains": 10, "lattice_thermal_diffusivity_mm2_per_s": 1.8, "isochoric_heat_capacity_MJ_per_m3_K": 1.36, "heat_carriers": {"median_free_path_nm": 5.9, "median_speed_km_per_s": 2.1, "median_lifetime_ps": 2.8, "percent_of_heat_capacity_that_carries_half_the_heat": 11}, "frequency_below_which_heat_is_carried_cm-1": {"50%": 98, "90%": 169}, "percent_of_heat_by_frequency_cm-1": {"0 to 20": 10, "20 to 40": 6, "40 to 60": 6, "60 to 80": 14, "80 to 100": 17, "100 to 120": 16, "120 to 140": 15, "140 to 160": 5, "160 to 180": 3, "180 to 200": 3, "over 200": 4}, "percent_of_heat_by_branch": {"1": 8, "2": 6, "3": 3, "4": 10, "5": 10, "6": 7, "7 to 21": 56}, "modes_that_carry_the_most_heat": [{"branch": 2, "at": "q = (1/11, 0, 0)", "equivalent_wavevectors": 6, "frequency_cm-1": 12, "speed_km_per_s": 2.2, "lifetime_ps": 100, "percent_of_heat": 3.9}, {"branch": 1, "at": "q = (1/11, 0, 0)", "equivalent_wavevectors": 6, "frequency_cm-1": 12, "speed_km_per_s": 2.2, "lifetime_ps": 100, "percent_of_heat": 3.9}, {"branch": 1, "at": "q = (1/11, 1/11, 0)", "equivalent_wavevectors": 12, "frequency_cm-1": 16, "speed_km_per_s": 2.1, "lifetime_ps": 33, "percent_of_heat": 2.0}, {"branch": 3, "at": "q = (1/11, 0, 0)", "equivalent_wavevectors": 6, "frequency_cm-1": 25, "speed_km_per_s": 4.2, "lifetime_ps": 8.7, "percent_of_heat": 1.2}, {"branch": 3, "at": "q = (1/11, 1/11, 0)", "equivalent_wavevectors": 12, "frequency_cm-1": 30, "speed_km_per_s": 3.1, "lifetime_ps": 7.8, "percent_of_heat": 1.0}, {"branch": 5, "at": "q = (5/11, 1/11, 0)", "equivalent_wavevectors": 24, "frequency_cm-1": 56, "speed_km_per_s": 2.7, "lifetime_ps": 7.2, "percent_of_heat": 1.0}, {"branch": 5, "at": "q = (5/11, 2/11, 1/11)", "equivalent_wavevectors": 48, "frequency_cm-1": 76, "speed_km_per_s": 3.5, "lifetime_ps": 1.9, "percent_of_heat": 0.9}, {"branch": 11, "at": "q = (3/11, 2/11, 1/11)", "equivalent_wavevectors": 48, "frequency_cm-1": 125, "speed_km_per_s": 2.0, "lifetime_ps": 5.8, "percent_of_heat": 0.9}], "heat_capacity_weighted_anharmonic_linewidth_percent_of_frequency": 3.8, "that_linewidth_without_four_phonon_scattering_percent": 1.7, "cubic_forces_at_classical_thermal_displacements_percent_of_harmonic": 19, "four_phonon_percent_of_heat_carrying_phonons_scattering": 31, "tunnelling_percent_of_conductivity": 10}, "structure": {"cell": {"a": 5.889}, "sites": [["Ca", "3c", 0, 0.5, 0.5], ["As", "1b", 0.5, 0.5, 0.5], ["Br", "3d", 0.5, 0, 0]], "relaxed_in": "r²SCAN+rVV10", "starting_structure": "a calculated one from the Materials Project"}, "ground_state": {"method": "r²SCAN+rVV10", "program": "dft", "energy_above_hull_meV_per_atom": 0, "magnetic_order": "none"}, "notes_on_the_results": {"notes": ["The conductivity would be 57% higher without four-phonon scattering, and unchanged in the relaxation-time approximation.", "Our own correction for the longest sound waves, which phono3py's mesh samples poorly, gives 5% of the conductivity.", "The grains' walls are taken to scatter every phonon. The conductivity in grains includes 0.23 W/(m K) of tunnelling, which was calculated again with the walls' scattering added to the modes' widths.", "Tunnelling isn't calculated again for the mean values without four-phonon scattering and with one isotope of each element, but is held at 0.23 W/(m K).", "By the fitted force constants, the lowest optical mode at Γ is 42 cm⁻¹, with 85% of its kinetic energy on Br; and the lowest mode of the waves that double the cell, at R, is 23 cm⁻¹, with 100% of its kinetic energy on Br. Under 40 cm⁻¹ the fit can be off by tens of cm⁻¹, and can hide a weak instability. A mode can be low because its atoms are heavy, so these shares needn't show which atom is held most loosely.", "A separate calculation of its harmonic spectrum, by frozen waves, found no imaginary mode at its own wavevectors."]}, "run_times": {"this_property": ["Drawing of randomly displaced supercells: 1 s on 4 vCPUs (AMD EPYC).", "r²SCAN+rVV10 single point, 52 runs: from 4 s (28 atoms, 2×2×2 k-mesh) to 14 s (35 atoms, 9 k-points) on 16 vCPUs (AMD EPYC), summing to 8.7 min.", "r²SCAN+rVV10 single point, 22 runs: from 14 s (21 atoms, 9 k-points) to 24 s (35 atoms, 4 k-points) on 4 vCPUs (AMD EPYC), summing to 6.6 min.", "r²SCAN DFPT permittivity and Born charges with their ground state (7 atoms, 5×5×5 k-mesh, further k-points of its own for the field's response): 27 s on 4 vCPUs (AMD EPYC).", "phono3py and FourPhonon, phonon Boltzmann transport with three-phonon scattering and randomly sampled four-phonon processes, after a fit of force constants to given forces (7 atoms, 1,331 three-phonon q-points): 65 s on 16 vCPUs (AMD EPYC).", "Together these used 3.1 vCPU-hours."]}}